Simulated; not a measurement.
{"formula": "Sr2InSbSe5", "space_group": "Cmc2_1", "property": "refractive index and optical absorption", "method": {"name": "r²SCAN+rVV10 by independent particles, moved to HSE06's gap, without excitons, local fields, phonons or spin–orbit coupling", "program": "dft", "known_error": "In our tests on 54 crystals with direct gaps over 1.2 eV, it missed the refractive index measured below the gap by 3% on average, while Abbe numbers were about a quarter too high, and absorption near the edge was often only half the measured."}, "notes": ["If p, d or f levels of Sb form a band edge, spin–orbit coupling mixes them, which can brighten a weak or forbidden transition, though not one that parity forbids, and can shrink the spread between polarisations.", "The onsets share the error of HSE06's gap. In our tests on 150 semiconductors to which it gave 1 to 4 eV, HSE06 missed the measured gap by 0.3 eV on average, and was up to about 1 eV too narrow in ionic ones.", "The remaining notes are on the crystal's structure and ground state.", "Without spin–orbit coupling, a narrow gap in r²SCAN+rVV10 of a compound of Sb, Te, Hg or Tl can be too wide as well as too narrow."], "caution": "Some of these results are doubtful; see the notes after them.", "structure": {"cell": {"a": 4.192, "b": 18.493, "c": 12.849}, "sites": [["Sr", "4a", 0, 0.1113, 0], ["Sr", "4a", 0, 0.1285, 0.3738], ["In", "4a", 0, 0.4405, 0.2381], ["Sb", "4a", 0, 0.2181, 0.6616], ["Se", "4a", 0, 0.0445, 0.621], ["Se", "4a", 0, 0.2807, 0.0143], ["Se", "4a", 0, 0.3099, 0.3237], ["Se", "4a", 0, 0.3593, 0.6838], ["Se", "4a", 0, 0.4949, 0.9125]], "relaxed_in": "r²SCAN+rVV10", "starting_structure": "a calculated one from the Alexandria database"}, "values": {"refractive_index_at_long_wavelengths": 2.88, "electronic_permittivity": 8.32, "refractive_index_at_589_nm": 3.45, "refractive_index_at_589_nm_by_polarisation": {"along a": 3.6, "along b": 3.1, "along c": 3.63}, "birefringence_at_long_wavelengths": 0.255, "birefringence_at_589_nm": 0.534, "abbe_number": null, "onset_of_direct_absorption_at_1_per_μm_eV": 2.12, "onset_above_band_gap_eV": 0.65, "onset_of_direct_absorption_at_10_per_μm_eV": 2.55, "direct_absorption_at_589_nm_per_μm": 0.74, "efficiency_of_an_ideal_solar_cell_0.5_μm_thick_by_direct_absorption_percent": 14.1}, "ground_state": {"method": "r²SCAN+rVV10", "program": "dft", "energy_above_hull_meV_per_atom": 7, "magnetic_order": "none"}, "notes_on_the_results": {"notes": ["Every transition is moved up by 0.37 eV, which makes the least direct gap 1.94 eV, as in HSE06. The band gap in HSE06 is 1.48 eV, and without phonons nothing is absorbed between the two.", "The transition across r²SCAN+rVV10's least direct gap, at Γ, is weak: its Kane energy 2|p|²/m is 0.99 eV, as a mean over polarisations (0.00 along a, 3.0 along b and 0.00 along c). The first transition at that point whose mean Kane energy is 1 eV or more lies 0.26 eV higher.", "Some polarisation reaches 1 per μm at 1.99 eV, and at 2.30 eV all of them do, a spread of 0.31 eV. By axis, it is first reached at 2.30 eV along a, 1.99 eV along b and 2.13 eV along c.", "Up to 9 eV, the mean ε₂, smoothed by 0.1 eV, has peaks of 12 at 4.0 eV and 7.5 at 6.6 eV.", "Light of 589 nm lies above the direct gap, so the index there is the real part of a complex one, which we haven't tested and which can change fast with the wavelength. The mean index rises by 0.5838 from 656 to 486 nm, for an Abbe number of 4.2, which doesn't count, since the crystal absorbs at or near those wavelengths.", "Sunlight (AM1.5G) offers 29.7 mA/cm² above the band gap of 1.48 eV, of which a film 500 nm thick on a mirror, with no reflection at its front, absorbs 13.2 by direct transitions. With only the radiative loss of a perfect absorber with that gap, a film's efficiency would be 14.1%. With so indirect a gap a real film also absorbs with a phonon's help, as silicon does, and could be far more efficient.", "Spin–orbit coupling, which is left out, narrows the least direct gap by 0.05 eV, and may move the onsets by as much."]}, "run_times": {"this_property": ["HSE06 single point with band energies (18 atoms, 60 k-points, bands at 4 k-points): 56 s on 32 vCPUs (AMD EPYC).", "r²SCAN+rVV10 single point with independent-particle optics (18 atoms, 40 k-points, 20-point k-mesh for the optics, 237 bands, k·p interpolation between the k-points): 3.4 min on 4 vCPUs (AMD EPYC).", "r²SCAN+rVV10 single point with independent-particle optics (18 atoms, 40 k-points, 1 k-point for the optics, 53 empty bands): 1.7 min on 4 vCPUs (AMD EPYC).", "Together these used 50 vCPU-minutes."]}}